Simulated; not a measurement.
{"conductor": "MoSi2 (C11b)", "boundary": "(314) twin boundary", "disorientation_deg": 65, "series": ["The resistance of grain boundaries in MoSi2 (C11b): twins by 180° about the boundary's normal", "The resistance of the (314) twin boundary in C11b conductors"], "method": "Landauer transmission at zero bias between two semi-infinite perfect crystals, from plane-wave PAW DFT in our DFT code, in r²SCAN, PBEsol and LAK (the meta-GGA of Lebeda, Aschebrock and Kümmel), all on one structure. The junction's potential comes from a slab of 225 atoms, with about 25 Å or more of each crystal, k-points that span 38 Å or more, a Gaussian smearing of 0.1 eV and no search for lower electronic states. The program then solved that slab again with Fermi–Dirac occupations at 300 K, on k-points that it chose for an error of 1% in the resistance (364 inequivalent ones in r²SCAN, where the table of runs counts the first run's). Each crystal's potential comes from a bulk run of its own. The plane waves fade out smoothly around 450 eV in r²SCAN, 300 eV in PBEsol and 570 eV in LAK. The conductance per area, G, is averaged over the electrons' energies at 300 K, with the atoms at rest, and is summed over 1,331 inequivalent k-points in r²SCAN, which the program refined. With G₁ and G₂ the perfect crystals' ballistic conductances, the specific resistance is 1/G − (1/G₁ + 1/G₂)/2, a formula that takes the arriving electrons' directions to be randomised. 1 fΩ m² is 10⁻¹⁵ Ω m².", "structure_found_by": "The clean boundary is flat, ordered and at 0 K. 3,082 trials on interatomic potentials, ranked by the learned potential PET-MAD, proposed its forms, at the crystal's own composition. r²SCAN relaxed the best in a periodic bicrystal, whose boundaries are about 12 Å apart, and this is the lowest that ended soundly, or the simplest that ties with it. It was then set between two perfect crystals at r²SCAN's lattice, which were held at the offset of that bicrystal's grains, and r²SCAN relaxed the 18 Å between them again, in a slab with about 7 Å or more of each.", "tests": "On 15 ordered grain boundaries in 11 conductors, 25 Å of each crystal in the slab changed the resistance by at most 0.5%. Relaxing a region about 10 Å thicker around each of those boundaries changed its resistance by at most 2%. As a second code, SIESTA with TBtrans repeated 200 of our smaller ordered boundaries in PBEsol, on the same structures and by the same formula. Of those, 95 had a guest, and 183 were drawn at random. It gave no result on 2 more. Our DFT code's whole resistance differed from SIESTA's by a median 1.3%, and by at most 20%.", "lab_check": "We found no usable measurement of the resistance of a boundary or fault in such a compound. On elemental metals' clean boundaries this method missed its lab check, as in earlier studies, since real polycrystals resisted up to several times as much.", "doubts": ["Some of these results are doubtful; see the notes after them."], "results": {"r²SCAN": {"specific_resistance_fOhm_m2": 13.1, "conductance_per_fOhm_m2": 0.04806, "perfect_crystal's_ballistic_conductance_per_fOhm_m2": 0.129, "percent_of_channels_reflected": 62.9, "program's_estimate_of_the_k_sum's_error_in_the_conductance_percent": 0.7}, "PBEsol": {"specific_resistance_fOhm_m2": 11.8, "conductance_per_fOhm_m2": 0.05323, "perfect_crystal's_ballistic_conductance_per_fOhm_m2": 0.144, "percent_of_channels_reflected": 63.0, "program's_estimate_of_the_k_sum's_error_in_the_conductance_percent": 0.7}, "LAK": {"specific_resistance_fOhm_m2": 14.8, "conductance_per_fOhm_m2": 0.0427, "perfect_crystal's_ballistic_conductance_per_fOhm_m2": 0.116, "percent_of_channels_reflected": 63.0, "program's_estimate_of_the_k_sum's_error_in_the_conductance_percent": 0.7}}, "range_across_methods_as_percent_of_their_mean": 22.2, "resistivity_that_one_such_boundary_across_a_line_every_10_nm_would_add_uOhm_cm": {"r²SCAN": 131, "PBEsol": 118, "LAK": 148}, "copper_calculated_likewise": {"boundary": "Σ5 (210)[001] symmetric tilt boundary", "specific_resistance_fOhm_m2": {"r²SCAN": 0.142, "PBEsol": 0.14, "LAK": 0.146}, "this_boundary's_over_that": {"r²SCAN": 92, "PBEsol": 84, "LAK": 100}}, "the_boundary": {"about": "In r²SCAN, for the clean boundary in the periodic bicrystal. A bond joins unlike atoms within 3.28 Å. An atom is disturbed if its neighbours lie, as a root mean square, over a tenth of the shortest bond from their places in either grain.", "lattice_constants_A": [3.202, 3.202, 7.818], "energy_J_m2": 2.062, "excess_volume_A3_per_A2": 0.15, "repeat's_area_A2": 44.6, "the_boundary's_plane_is": "no mirror or glide plane", "disturbed_atoms_per_nm2": 42.6, "net_bonds_missing_per_nm2": 9.0, "shortest_distances_A": {"bicrystal": {"Mo–Mo": 3.1, "Mo–Si": 2.42, "Si–Si": 2.24}, "bulk": {"Mo–Mo": 3.2, "Mo–Si": 2.6, "Si–Si": 2.58}}}, "its_electrons": {"method": "r²SCAN", "percent_reflected_at_0.15_eV_below_the_Fermi_level_at_it_and_0.15_eV_above": [60, 62, 76]}, "structure": {"repeat_in_the_plane_A": [[4.5174, 0.0, 0.0], [-2.248, 9.8673, 0.0]], "lower_crystal": {"fills_the_heights_below_A": 2.862, "vectors_A": [[4.5174, 0.0, 0.0], [-2.248, 9.8673, 0.0], [1.1347, 2.8558, 0.899]], "atoms_A": [["Mo", 1.745, 5.07, 4.813], ["Si", -0.524, 5.591, 6.019], ["Si", -2.752, 6.104, 7.204]]}, "atoms_between_A": [["Mo", 1.743, 9.229, 3.026], ["Si", 2.855, 6.895, 3.312], ["Si", -0.51, 4.545, 3.595], ["Mo", 0.611, 2.218, 3.923], ["Si", -0.526, 9.753, 4.226], ["Si", 0.622, 7.409, 4.498], ["Mo", 1.739, 5.069, 4.81], ["Si", 2.861, 2.738, 5.133], ["Si", 4.013, 0.403, 5.411], ["Mo", -1.649, 7.921, 5.711], ["Si", -0.537, 5.583, 5.999], ["Si", 0.633, 3.249, 6.315], ["Mo", 1.746, 0.922, 6.623], ["Si", 0.602, 8.468, 6.923], ["Si", 1.734, 6.075, 7.14], ["Mo", 2.89, 3.787, 7.525], ["Si", 3.999, 1.447, 7.849], ["Si", -1.653, 8.972, 8.082], ["Mo", -0.555, 6.64, 8.411], ["Si", 0.629, 4.277, 8.759], ["Si", 1.809, 1.981, 9.038], ["Mo", 0.6, 9.486, 9.295], ["Si", 1.659, 7.043, 9.43], ["Si", 2.936, 4.877, 10.007], ["Mo", -0.452, 2.55, 10.239], ["Si", 0.56, 0.284, 10.345], ["Si", -0.699, 7.289, 10.842], ["Mo", 0.669, 5.314, 11.128], ["Si", 1.831, 3.131, 11.34], ["Si", 1.593, 8.271, 11.425], ["Mo", -0.605, 9.201, 12.319], ["Si", 0.46, 1.539, 12.481], ["Si", -0.707, 3.943, 12.694], ["Mo", 2.828, 6.391, 13.072], ["Si", 1.643, 8.743, 13.612], ["Si", 2.717, 1.168, 13.645], ["Mo", 1.618, 3.487, 13.866], ["Si", 0.579, 5.877, 14.081], ["Si", -0.618, 8.091, 14.588], ["Mo", 0.492, 0.685, 14.876], ["Si", -0.634, 2.987, 15.128], ["Si", 2.786, 5.338, 15.381], ["Mo", 1.656, 7.659, 15.81], ["Si", 2.767, 0.138, 16.082], ["Si", 1.626, 2.496, 16.336], ["Mo", 0.522, 4.795, 16.61], ["Si", -0.596, 7.122, 16.971], ["Si", -1.756, 9.469, 17.273], ["Mo", 3.898, 1.95, 17.546], ["Si", 2.791, 4.284, 17.835], ["Si", 1.631, 6.604, 18.154], ["Mo", 0.516, 8.956, 18.459], ["Si", 1.653, 1.427, 18.756], ["Si", 0.504, 3.769, 19.024], ["Mo", -0.614, 6.091, 19.344], ["Si", -1.731, 8.43, 19.668], ["Si", 3.886, 0.915, 19.94], ["Mo", 2.77, 3.246, 20.238], ["Si", 1.653, 5.572, 20.562]], "upper_crystal": {"fills_the_heights_above_A": 20.695, "vectors_A": [[-4.5174, 0.0, 0.0], [2.248, -9.8673, 0.0], [-1.1347, -2.8558, 0.899]], "atoms_A": [["Mo", 0.525, 4.798, 16.649], ["Si", 2.793, 4.276, 17.855], ["Si", 5.022, 3.763, 19.04]]}}, "notes_on_the_results": {"doubts": ["In r²SCAN, PBEsol and LAK: a crystal has few channels. ", "In the transmission's longer slab r²SCAN leaves a force of 0.17 eV/Å on a relaxed atom."]}, "run_times": ["r²SCAN relaxation between two leads, in our DFT code (105 atoms): 13 s on one H200.", "r²SCAN transmission in our DFT code (225 atoms): 2,705 s on one H200.", "PBEsol transmission in our DFT code (225 atoms): 750 s on one H200.", "LAK transmission in our DFT code (225 atoms): 4,661 s on one H200."]}